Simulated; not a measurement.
{"title": "On LiF(100), one Li atom takes 2 CH₃CN", "sort": "ligand addition", "process": "A model of a step in thermal atomic layer etching. Materials and reagents are varied systematically, so this pair needn't be a known or workable etch.", "surface": "LiF(100). The reacting atom is one of the top Li atoms, chosen for its low coordination. It starts with 5 F as neighbours, of which no F is terminal.", "notation": "Each energy is that of its equation's right side less the left, so it's negative where energy is released. What isn't in square brackets is a gas.", "series": [{"series": "On fluorides and fluorinated surfaces, a metal atom takes 2 CH₃CN", "what_changes": "the surface", "here": "LiF(100)"}, {"series": "On LiF(100), one Li atom takes 2 of a neutral base", "what_changes": "the ligand", "here": "CH₃CN"}, {"series": "On LiF(100), one Li atom takes one CH₃CN after another", "what_changes": "their number", "here": 2}], "method": {"slab": "The slab was cut from the crystal, at r²SCAN+rVV10's lattice, as a stoichiometric and nonpolar one whose ending the learned potential PET-MAD chose. Both its sides were relaxed in r²SCAN+rVV10 before its lowest atoms were held. For this record DFT relaxed all but the 60 held atoms of the slab's 150 (Li₇₅F₇₅), in a periodic cell of 11.58 by 11.58 Å at 118° (1.18 nm²) that is 27.5 Å high.", "dft": "Plane-wave PAW DFT in our DFT code, with a cutoff of 570 eV (around which the plane waves fade out), the Γ point alone, Gaussian smearing of 0.02 eV and a dipole correction. Each gas is one molecule in a box, at the same cutoff. Structures were converged on r²SCAN+rVV10's own forces, to 0.03 eV/Å unless a doubt says otherwise, by our optimiser, in which a learned potential only chooses the next point. Each energy is then a single point with a search for lower electronic states, magnetic ones included. The values in HSE06-D3(BJ), rev-vdW-DF2, RPBE and ωB97M-V are such single points on r²SCAN+rVV10's structures, and not those methods' own minima or saddles. RPBE has no dispersion term, so can put a state that dispersion binds, as it does a large adsorbed molecule, far too high.", "search": "Each changed surface was searched with the potential PET-MAD-S 1.6, learned from r²SCAN without spin, with D3(BJ) added, in 144 to 480 relaxations from random starts, short hot dynamics, ligands placed anew and hops of anions. Only forms in which every ligand is whole and bonded to the reacting atom, and no other metal atom has moved by over 1.6 Å, were counted. Those counts include a deeper search, from new starts and with more moves of anions, for the surface without its Li atom and 1 F. The vacancy was also searched without the limit on moves, which gained 0.1 eV at most. Molecules' shapes and spins were searched with the learned potential OrbMol-v2. DFT relaxed the lowest one or few of each, and its own lowest is given. A lower form may exist.", "crystal": "The bulk crystal is LiF in the space group Fm-3m, relaxed in r²SCAN+rVV10, with a 9×9×9 mesh of k-points."}, "known_errors": ["This sort of step hasn't been checked against measurements on surfaces.", "A search with twice the effort and another seed led DFT to a form of one of the changed surfaces over 0.1 eV lower in 11 of 46 repeated cases (by up to 1.33 eV). Those repeats were made without any deeper search. On halides, slabs with 1.5 to 2.1 times the atoms changed 12 cases' energies by 0.076 eV on average (2.1% of their mean size), and by at most 0.22. VASP, on the same structures and where it found the same total moments, changed 26 cases' energies by 0.035 eV on average (1.3% of their mean size), and by at most 0.18. A finer k-mesh changed 24 cases' energies by 0.007 eV on average (0.2% of their mean size), and by at most 0.08.", "With two or more ligands on the atom, one search alone can miss a far lower form. ", "Molecules and crystals passed our check of the changes between like cases, against measured or tabulated enthalpies, which include the vibrations that these energies lack. r²SCAN+rVV10's mean errors, with their shares of the enthalpies' mean size, were 0.17 eV (5%) for 19 sublimations of halides, 0.10 eV (9%) for 13 gaseous dimers and adducts, 0.31 eV (33%) for 9 gas reactions that each exchange two to four F for Cl (half of it from InF₃ alone) and 0.33 eV (35%) for 4 reactions that form gaseous acetylacetonates. In the first two groups its values mostly lie above the enthalpies. On r²SCAN+rVV10's structures the four shares were 4, 8, 50 and 52% in HSE06-D3(BJ); 11, 10, 39 and 46% in rev-vdW-DF2; 43, 42, 41 and 53% in RPBE; 4, 5, 35 and 24% in ωB97M-V.", "Energies are electronic ones, extrapolated to no smearing, with no zero-point, thermal or entropy terms and no spin–orbit coupling. They hold for this slab and coverage, and the slab's size wasn't varied for this case.", "These are differences between minima. No barrier was calculated, nor any decomposition of the ligands, and each gas is the one written molecule, though some would condense or form larger ones."], "values": [{"quantity": "energy for the atom to leave as its plain halide", "definition": "[the starting surface] → [the surface without its Li atom and 1 F] + LiF", "eV": {"r²SCAN+rVV10": 4.18, "HSE06-D3(BJ)": 4.22, "rev-vdW-DF2": 3.79, "RPBE": 3.25, "ωB97M-V": 4.07}, "agreement": "The 4 methods with dispersion agree on the sign, and span 0.43 eV, or 10% of r²SCAN+rVV10's value. RPBE, without dispersion, has the same sign as r²SCAN+rVV10."}, {"quantity": "energy of the whole removal from this site", "definition": "[the starting surface] + 2 CH₃CN → [the surface without its Li atom and 1 F] + LiF(CH₃CN)₂", "eV": {"r²SCAN+rVV10": 2.66, "HSE06-D3(BJ)": 2.72, "rev-vdW-DF2": 2.37, "RPBE": 2.01, "ωB97M-V": 2.61}, "agreement": "The 4 methods with dispersion agree on the sign, and span 0.35 eV, or 13% of r²SCAN+rVV10's value. RPBE, without dispersion, has the same sign as r²SCAN+rVV10."}, {"quantity": "energy of the whole removal from the bulk crystal", "definition": "[one Li atom's share of the bulk crystal] + 2 CH₃CN → LiF(CH₃CN)₂", "eV": {"r²SCAN+rVV10": 1.5, "HSE06-D3(BJ)": 1.62, "rev-vdW-DF2": 1.31, "RPBE": 1.1, "ωB97M-V": 1.47}, "agreement": "The 4 methods with dispersion agree on the sign, and span 0.31 eV, or 21% of r²SCAN+rVV10's value. RPBE, without dispersion, has the same sign as r²SCAN+rVV10."}], "notes": ["In 144 relaxations, from the site as it was prepared, the potential found no minimum for the Li atom with 2 CH₃CN on it, or for a state on the way to it. Most often a ligand was no longer bonded to the reacting atom. So the values that need it aren't given."], "states": {"about": "All of these are r²SCAN+rVV10's, unless a key names another method. An atom's number is its place in the cell, and a bonded neighbour is any atom within about 1.3 times the sum of the covalent radii. A slab's gap and edges are those of the whole thin slab at its k-points, surface states and underside included, so they aren't the material's own. Where a molecule has no bound empty level, its LUMO is a state of its box. The dipole is the whole cell's, and is positive where its positive end is on top. Numbers differ from state to state. Positions are those of the reacting atom, its ligands and their bonded neighbours, or of the atoms around a vacancy, with the vacuum along +z.", "each": [{"state": "the starting surface", "formula": "Li₇₅F₇₅", "bonded_neighbours_Å": {"Li52": "F110 1.95, F129 1.99, F124 1.99, F122 1.99, F123 1.99"}, "bonds_that_tie_it_to_the_surface_Å": {"Li52": [1.95, 1.99, 1.99, 1.99, 1.99]}, "bader_charges_e": {"Li52": 0.92}, "gap_eV": {"r²SCAN+rVV10": 7.77, "HSE06-D3(BJ)": 8.75}, "band_edges_from_the_vacuum_eV": {"r²SCAN+rVV10": {"highest_filled": -8.18, "lowest_empty": -0.41}, "HSE06-D3(BJ)": {"highest_filled": -9.27, "lowest_empty": -0.53}}, "dipole_e_Å": -0.02, "positions_Å": "Li52 5.80 5.79 13.93; F110 5.79 5.79 11.98; F122 6.81 7.50 13.99; F123 4.77 4.09 13.99; F124 7.50 4.77 13.99; F129 4.09 6.81 13.99"}, {"state": "the surface with 1 CH₃CN on its Li atom", "formula": "Li₇₅C₂H₃NF₇₅", "other_starts_relaxed_by_dft_lie_higher_by_eV": [0.0, 0.02], "bonded_neighbours_Å": {"Li52": "F129 1.98, F123 1.98, F122 2.04, F124 2.04, F110 2.09, N151 2.43"}, "bonds_that_tie_it_to_the_surface_Å": {"Li52": [1.98, 1.98, 2.04, 2.04, 2.09]}, "ligands'_bonds_to_metal_atoms_Å": ["CH₃CN: N151–Li52 2.43"], "rise_from_its_starting_place_Å": 0.15, "bader_charges_e": {"Li52": 0.92, "N151": -1.3, "sum over the ligands": -0.01}, "gap_eV": {"r²SCAN+rVV10": 7.55, "HSE06-D3(BJ)": 8.41}, "dipole_e_Å": 0.12}, {"state": "CH₃CN", "formula": "C₂H₃N", "bader_charges_e": {"N1": -1.26}}, {"state": "the surface without its Li atom and 1 F", "formula": "Li₇₄F₇₄", "other_starts_relaxed_by_dft_lie_higher_by_eV": [0.29, 0.37], "bonded_neighbours_Å": {"F109": "Li59 1.89, Li22 1.92, Li50 1.93, Li53 1.93, Li51 1.97", "F123": "Li46 1.85, Li73 1.90, Li52 1.90, Li51 1.93", "F121": "Li57 1.85, Li74 1.89, Li73 1.93, Li50 1.95", "F122": "Li61 1.85, Li55 1.89, Li52 1.93, Li53 1.96", "Li59": "F92 1.85, F109 1.89, F112 1.97, F111 1.97, F113 2.01", "Li57": "F130 1.83, F121 1.85, F111 1.93, F126 1.95", "Li61": "F129 1.83, F122 1.85, F112 1.93, F127 1.94", "Li60": "F132 1.81, F127 1.90, F126 1.90, F113 1.91"}, "gap_eV": {"r²SCAN+rVV10": 7.39, "HSE06-D3(BJ)": 8.46}, "dipole_e_Å": -0.04, "positions_Å": "Li57 5.30 8.70 13.92; Li59 4.14 6.78 11.80; Li60 2.19 7.95 13.91; Li61 3.00 4.86 13.92; F109 5.76 5.81 11.91; F121 6.83 7.66 14.01; F122 4.63 3.99 14.01; F123 7.63 4.69 14.00"}, {"state": "LiF(CH₃CN)₂", "formula": "LiC₄H₆N₂F", "bonded_neighbours_Å": {"Li1": "F2 1.66, N3 2.03, N9 2.18, C10 2.48"}, "bader_charges_e": {"Li1": 0.91, "F2": -0.9, "N3": -1.34, "N9": -1.38}, "homo_lumo_gap_eV": {"r²SCAN+rVV10": 4.71, "HSE06-D3(BJ)": 5.93}, "positions_Å": "Li1 8.49 9.06 8.96; F2 8.25 7.44 8.74; N3 9.24 10.64 7.92; C4 9.67 11.51 7.31; C5 10.22 12.61 6.55; H6 10.80 12.22 5.71; H7 9.41 13.23 6.15; H8 10.86 13.22 7.18; N9 7.80 9.62 10.95; C10 7.50 8.53 11.17; C11 7.15 7.14 11.33; H12 6.08 7.03 11.51; H13 7.44 6.68 10.38; H14 7.71 6.71 12.16"}, {"state": "LiF", "formula": "LiF", "bonded_neighbours_Å": {"Li1": "F2 1.57"}, "bader_charges_e": {"Li1": 0.93, "F2": -0.93}}]}, "run_times": ["r²SCAN+rVV10 relaxation in our DFT code, with the learned potential PET-MAD choosing the steps, 10 runs (148 to 156 atoms): 31 to 548 s each on 16 vCPUs (AMD EPYC, Intel Xeon).", "r²SCAN+rVV10 single point in our DFT code, with a search for lower electronic states, 10 runs (148 to 156 atoms): 37 to 104 s each on 16 vCPUs (AMD EPYC, Intel Xeon 6975P-C).", "search for low forms with the learned potential PET-MAD and D3(BJ), 6 runs (148 to 156 atoms): 1,393 to 4,570 s each on 16 vCPUs (AMD EPYC).", "search for low forms with the learned potential PET-MAD and D3(BJ) (150 atoms): 2,398 s on 32 vCPUs (AMD EPYC).", "rev-vdW-DF2 single point in our DFT code, with a search for lower electronic states, 4 runs (148 to 156 atoms): 28 to 69 s each on 16 vCPUs (AMD EPYC, Intel Xeon 6975P-C).", "RPBE single point in our DFT code, with a search for lower electronic states, 4 runs (148 to 156 atoms): 17 to 63 s each on 16 vCPUs (AMD EPYC, Intel Xeon).", "HSE06-D3(BJ) single point in our DFT code, with a search for lower electronic states, 3 runs (148 to 150 atoms): 11 to 21 s each on one H200.", "ωB97M-V single point in our DFT code, with a search for lower electronic states, 3 runs (148 to 150 atoms): 18 to 25 s each on one H200.", "HSE06-D3(BJ) single point in our DFT code, with a search for lower electronic states (156 atoms): 16 s on one H100.", "ωB97M-V single point in our DFT code, with a search for lower electronic states (156 atoms): 25 s on one H100.", "search for a molecule's low forms with the learned potential OrbMol-v2, 3 runs (2 to 14 atoms): 13 to 55 s each on 8 vCPUs (AMD EPYC).", "r²SCAN+rVV10 relaxation of a molecule in our DFT code, with the learned potential OrbMol-v2 choosing the steps, 3 runs (2 to 14 atoms): 14 to 75 s each on 16 vCPUs (AMD EPYC).", "r²SCAN+rVV10 single point of a molecule in our DFT code, with a search for lower electronic states, 2 runs (2 to 6 atoms): 37 to 62 s each on 8 vCPUs (AMD EPYC, Intel Xeon).", "rev-vdW-DF2 single point of a molecule in our DFT code, with a search for lower electronic states, 3 runs (2 to 14 atoms): 20 to 116 s each on 8 vCPUs (AMD EPYC, Intel Xeon).", "RPBE single point of a molecule in our DFT code, with a search for lower electronic states, 3 runs (2 to 14 atoms): 9 to 33 s each on 8 vCPUs (AMD EPYC, Intel Xeon).", "HSE06-D3(BJ) single point of a molecule in our DFT code, with a search for lower electronic states, 2 runs (2 to 6 atoms): 18 to 26 s each on 8 vCPUs (AMD EPYC).", "a run of our DFT code that needed more memory, 2 runs (6 to 14 atoms): 69 to 226 s each on 8 vCPUs (AMD EPYC, Intel Xeon).", "ωB97M-V single point of a molecule in our DFT code, with a search for lower electronic states (6 atoms): 77 s on 16 vCPUs (AMD EPYC).", "r²SCAN+rVV10 single point of a molecule in our DFT code, with a search for lower electronic states (14 atoms): 42 s on 16 vCPUs (AMD EPYC).", "HSE06-D3(BJ) single point of a molecule in our DFT code, with a search for lower electronic states (14 atoms): 13 s on one H100.", "ωB97M-V single point of a molecule in our DFT code, with a search for lower electronic states (14 atoms): 24 s on one H100.", "ωB97M-V single point of a molecule in our DFT code, with a search for lower electronic states (2 atoms): 49 s on 8 vCPUs (AMD EPYC).", "r²SCAN+rVV10 single point of the bulk crystal in our DFT code, with a search for lower electronic states (2 atoms): 3 s on 16 vCPUs (AMD EPYC).", "rev-vdW-DF2 single point of the bulk crystal in our DFT code, with a search for lower electronic states (2 atoms): 4 s on 16 vCPUs (AMD EPYC).", "RPBE single point of the bulk crystal in our DFT code, with a search for lower electronic states (2 atoms): 3 s on 16 vCPUs (AMD EPYC).", "HSE06-D3(BJ) single point of the bulk crystal in our DFT code, with a search for lower electronic states (2 atoms): 16 s on 16 vCPUs (AMD EPYC).", "ωB97M-V single point of the bulk crystal in our DFT code, with a search for lower electronic states (2 atoms): 17 s on one H200."]}